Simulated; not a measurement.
{"what": "Decomposition of AlH(CH3)Cl in the gas", "formula": "AlCH4Cl", "about": "The first step by which one uncharged molecule falls into two, in the gas, which competes with atomic layer deposition. Routes of several steps, chains of radicals, reactions between molecules and those on surfaces weren't searched, and any of them can be far faster. The molecule is a precursor, a co-reactant or a possible by-product of a cycle that deposits a conductor, and may never have been made. Formulas show which atoms are joined, and no multiple bonds.", "method": {"program": "Our DFT code, in Gaussian basis sets, with all electrons and scalar relativity (X2C), but for the values that are marked as in plane waves.", "search": "The learned potential OrbMol-v2 searched each species' shapes, conformers and spins. It also ranked the breaking of every bond outside a ring, and the usual eliminations, in which an atom or group moves through a ring of up to six to another that then leaves. It sought the saddles of up to six with low products. DFT followed the loss of each ligand from a metal, and what the potential found likeliest of the rest. Retro-ene steps, those that break two bonds of a ring, and most within one alkyl group weren't searched.", "structures": "The lowest few forms of each low spin, and the saddles, were relaxed in PBE0-D3(BJ), which also gave the harmonic vibrations. That used x2c-TZVPPall on C and H, and the energies' basis on other atoms.", "energies": "Single points on those structures, each with a search for lower electronic states, in x2c-TZVPPall (quadruple zeta from K on) with added diffuse functions, and with no counterpoise correction. Open shells are unrestricted, and so is a singlet where that lowers it. Each species has the spin that is lowest in ωB97M-V, which is the main method, and a saddle has the molecule's. ωB97M(2) is a double hybrid, which can fail badly for a partly filled d shell.", "CCSD(T)": "On restricted Hartree–Fock orbitals, in x2c-TZVPPall, plus MP2's change on going to x2c-QZVPPall with added diffuse functions. Hf to Hg instead have cc-pwCVTZ-PP and cc-pwCVQZ-PP, with core potentials. The valence is correlated, with any shells just under it. It isn't extrapolated to a complete basis.", "ωB97M-V in PySCF": "A repeat in a second code, PySCF, on the same structures, in def2-TZVPPD, which has core potentials beyond Kr and otherwise no relativity.", "plane_waves": "Four functionals that are used on metals' surfaces are shown for comparison, and enter no rate. They are PAW single points on the same structures and spins, with 10 Å or more between periodic images, and cutoffs centred on 510 or 570 eV. RPBE has no dispersion, and optB88-vdW is close kin to rev-vdW-DF2, so their agreement shows little.", "thermal_terms": "An ideal gas of rigid rotors with unscaled harmonic vibrations, in one conformer. The entropy of modes under about 100 cm⁻¹ is damped by Grimme's formula. All the methods share these terms, and the spin–orbit shift.", "charges_and_bond_orders": "Intrinsic charges come from our DFT code's own form of intrinsic atomic orbitals, and bond orders are Wiberg–Mayer indices in similar orbitals.", "rates": "A channel with a saddle has transition-state theory's rate, with no tunnelling. One without is a rough ceiling, as no path was calculated: the equilibrium constant, times the rate at which its products would rejoin at every collision of hard spheres 5 Å across. That ceiling and kT/h cap every channel. A barrier to rejoining, a change of spin or the need to line up can make the real rate lower by powers of ten. Each is then slowed to 100 Pa of N2 by Lindemann and Hinshelwood's formula, with strong collisions and harmonic states. They're forward rates alone, and an error of 10 kJ/mol changes one 8-fold at 300 °C. The shared entropies' error can be tenfold too, and isn't in the spread."}, "check_against_measurements": "A check on 9 measured activation energies (of β-hydride elimination from alkyls of B, Al and Ga, and of the decay of SiH4, Si2H6 and GeH4) missed its marks, as only 5 gave a saddle in PBE0. With ωB97M-V added for such saddles, 9 of the same cases give one, and ωB97M-V is off by a mean of 10 kJ/mol (6.3%), and most on Si2H6, whose saddle lies under its products. Its changes between like molecules are 83% off, and too few are clear for a verdict. On 36 measured main-group bond enthalpies (nearly all to H, halogens or alkyls, and none of them to Ga or In), ωB97M-V is off by a mean of 10 kJ/mol (3.1%), and passes the marks that were set beforehand. Against 5 measured rates of silanes' and aluminium alkyls' eliminations at high pressure, the rates were off by a mean factor of 18.1 in ωB97M-V, 19.8 in PBE0-D3(BJ) and 86.0 in r²SCAN-D4. As free-energy barriers, in ωB97M-V, 8 differences between them of over 0.2 eV (0.68 on average) were 29% off, and 100% had the right sign. So ωB97M-V missed our pass mark (tenfold, with differences under 50% off and 85% right in sign). No transition metal's rate was checked, nor the slowing at low pressure.", "searched": {"starts_of_the_molecule": 28, "channels_ranked_by_the_learned_potential": 9, "saddles_sought": 4, "saddles_that_it_found": 4}, "doubts": ["Some of these results are doubtful; see the notes after them."], "channels": [{"reaction": "AlH(CH3)Cl → Al(CH3) + HCl", "how": "Cl and H join and leave the same Al", "products_less_the_molecule": {"enthalpy_at_298_K_kJ_per_mol": {"ωB97M-V": 268.6, "PBE0-D3(BJ)": 273.0, "r²SCAN-D4": 292.1, "ωB97M(2)": 268.9, "CCSD(T)": 268.4, "ωB97M-V in PySCF": 268.6}, "agreement": "They agree on its sign, and span 24 kJ/mol, or 9% of ωB97M-V's.", "the_same_in_plane_waves": {"rev-vdW-DF2": 259.7, "r²SCAN+rVV10": 293.8, "optB88-vdW": 265.4, "RPBE": 248.6}, "PBE0-D3(BJ)_entropy_at_298_K_and_1_bar_J_per_mol_K": 115}, "saddle": {"notes": "It's the lowest of 24 tries with the learned potential, refined in PBE0-D3(BJ). It was followed downhill to both sides in PBE0-D3(BJ).", "over_the_molecule": {"enthalpy_at_298_K_kJ_per_mol": {"ωB97M-V": 297.7, "PBE0-D3(BJ)": 278.3, "r²SCAN-D4": 279.4, "ωB97M(2)": 303.6, "CCSD(T)": 298.7, "ωB97M-V in PySCF": 298.1}, "agreement": "They agree on its sign, and span 25 kJ/mol, or 8% of ωB97M-V's.", "the_same_in_plane_waves": {"rev-vdW-DF2": 251.5, "r²SCAN+rVV10": 279.6, "optB88-vdW": 257.9, "RPBE": 251.2}, "PBE0-D3(BJ)_entropy_at_298_K_and_1_bar_J_per_mol_K": 0}, "in_PBE0-D3(BJ)": {"imaginary_wavenumber_cm⁻¹": 790, "breaking": [{"bond": "Al–Cl", "length_Å": 2.62, "PBE0_order": 0.61}, {"bond": "Al–H", "length_Å": 1.752, "PBE0_order": 0.57}], "forming": [{"bond": "Cl–H", "length_Å": 1.569, "PBE0_order": 0.4}], "atoms_Å": "Al 0.000 0.000 0.000; C -1.776 -0.824 0.013; H -1.889 -1.437 0.913; H -1.963 -1.452 -0.861; H -2.542 -0.043 0.051; Cl -0.069 1.363 2.237; H 0.908 1.077 1.043"}}, "forward_rate_at_300_°C": {"log10_per_s_in_100_Pa_of_N2": {"ωB97M-V": -14.1, "PBE0-D3(BJ)": -12.3, "r²SCAN-D4": -12.4, "ωB97M(2)": -14.6, "CCSD(T)": -14.2}, "in_ωB97M-V": {"at_high_pressure": {"log10_per_s": -14.1, "Arrhenius_energy_kJ_per_mol": 302, "log10_of_the_prefactor_per_s": 13.4}, "log10_of_the_share_of_10_Pa_of_this_reactant_that_this_step_alone_would_split_at_equilibrium": -7.2}}}, {"reaction": "AlH(CH3)Cl → AlHCl + CH3", "how": "a ligand leaves the metal", "products_less_the_molecule": {"enthalpy_at_298_K_kJ_per_mol": {"ωB97M-V": 355.6, "PBE0-D3(BJ)": 333.4, "r²SCAN-D4": 320.4, "ωB97M(2)": 351.9, "CCSD(T)": 345.0, "ωB97M-V in PySCF": 355.5}, "agreement": "They agree on its sign, and span 35 kJ/mol, or 10% of ωB97M-V's.", "the_same_in_plane_waves": {"rev-vdW-DF2": 328.3, "r²SCAN+rVV10": 320.5, "optB88-vdW": 325.3, "RPBE": 307.8}, "PBE0-D3(BJ)_entropy_at_298_K_and_1_bar_J_per_mol_K": 141}, "ceiling_on_the_forward_rate_at_300_°C": {"log10_per_s_in_100_Pa_of_N2": {"ωB97M-V": -15.3, "PBE0-D3(BJ)": -13.4, "r²SCAN-D4": -12.4, "ωB97M(2)": -15.0, "CCSD(T)": -14.4}, "in_ωB97M-V": {"at_high_pressure": {"log10_per_s": -14.9, "Arrhenius_energy_kJ_per_mol": 355, "log10_of_the_prefactor_per_s": 17.5}, "log10_of_the_share_of_10_Pa_of_this_reactant_that_this_step_alone_would_split_at_equilibrium": -10.4}}}, {"reaction": "AlH(CH3)Cl → Al(CH3)Cl + H", "how": "a ligand leaves the metal", "products_less_the_molecule": {"enthalpy_at_298_K_kJ_per_mol": {"ωB97M-V": 357.7, "PBE0-D3(BJ)": 331.2, "r²SCAN-D4": 335.2, "ωB97M(2)": 353.8, "CCSD(T)": 353.9, "ωB97M-V in PySCF": 357.5}, "agreement": "They agree on its sign, and span 26 kJ/mol, or 7% of ωB97M-V's.", "the_same_in_plane_waves": {"rev-vdW-DF2": 340.1, "r²SCAN+rVV10": 334.8, "optB88-vdW": 340.7, "RPBE": 320.1}, "PBE0-D3(BJ)_entropy_at_298_K_and_1_bar_J_per_mol_K": 109}, "ceiling_on_the_forward_rate_at_300_°C": {"log10_per_s_in_100_Pa_of_N2": {"ωB97M-V": -16.3, "PBE0-D3(BJ)": -13.9, "r²SCAN-D4": -14.3, "ωB97M(2)": -15.9, "CCSD(T)": -16.0}, "in_ωB97M-V": {"at_high_pressure": {"log10_per_s": -16.3, "Arrhenius_energy_kJ_per_mol": 358, "log10_of_the_prefactor_per_s": 16.4}, "log10_of_the_share_of_10_Pa_of_this_reactant_that_this_step_alone_would_split_at_equilibrium": -11.4}}}, {"reaction": "AlH(CH3)Cl → Al(CH2)Cl + H2", "how": "H moves from C to H through a ring of 4 atoms, and the bond between that H and Al breaks", "products_less_the_molecule": {"enthalpy_at_298_K_kJ_per_mol": {"ωB97M-V": 305.1, "PBE0-D3(BJ)": 305.2, "r²SCAN-D4": 295.4, "ωB97M(2)": 303.6, "CCSD(T)": 289.6, "ωB97M-V in PySCF": 305.7}, "agreement": "They agree on its sign, and span 16 kJ/mol, or 5% of ωB97M-V's.", "the_same_in_plane_waves": {"rev-vdW-DF2": 273.1, "r²SCAN+rVV10": 296.4, "optB88-vdW": 273.9, "RPBE": 266.3}, "PBE0-D3(BJ)_entropy_at_298_K_and_1_bar_J_per_mol_K": 107}, "saddle": {"notes": "It's the lowest of 16 tries with the learned potential, refined in PBE0-D3(BJ). It was followed downhill to both sides in PBE0-D3(BJ).", "over_the_molecule": {"enthalpy_at_298_K_kJ_per_mol": {"ωB97M-V": 316.0, "PBE0-D3(BJ)": 301.7, "r²SCAN-D4": 290.7, "ωB97M(2)": 316.2, "CCSD(T)": 304.0, "ωB97M-V in PySCF": 316.2}, "agreement": "They agree on its sign, and span 26 kJ/mol, or 8% of ωB97M-V's.", "the_same_in_plane_waves": {"rev-vdW-DF2": 276.4, "r²SCAN+rVV10": 290.4, "optB88-vdW": 280.5, "RPBE": 278.8}, "PBE0-D3(BJ)_entropy_at_298_K_and_1_bar_J_per_mol_K": -12}, "in_PBE0-D3(BJ)": {"imaginary_wavenumber_cm⁻¹": 636, "breaking": [{"bond": "C–H", "length_Å": 1.83, "PBE0_order": 0.21}, {"bond": "Al–H", "length_Å": 1.81, "PBE0_order": 0.3}], "forming": [{"bond": "H–H", "length_Å": 0.896, "PBE0_order": 0.54}], "atoms_Å": "Al 0.000 0.000 0.000; C -1.368 0.103 -1.212; H -1.279 -0.641 -2.008; H 0.365 0.465 -1.677; H -2.398 0.425 -1.079; Cl 0.925 0.934 1.624; H 1.121 0.058 -1.419"}}, "forward_rate_at_300_°C": {"log10_per_s_in_100_Pa_of_N2": {"ωB97M-V": -16.3, "PBE0-D3(BJ)": -15.0, "r²SCAN-D4": -14.0, "ωB97M(2)": -16.3, "CCSD(T)": -15.2}, "in_ωB97M-V": {"at_high_pressure": {"log10_per_s": -16.3, "Arrhenius_energy_kJ_per_mol": 322, "log10_of_the_prefactor_per_s": 13.0}, "log10_of_the_share_of_10_Pa_of_this_reactant_that_this_step_alone_would_split_at_equilibrium": -9.0}}}, {"reaction": "AlH(CH3)Cl → AlCl + CH4", "how": "C and H join and leave the same Al", "products_less_the_molecule": {"enthalpy_at_298_K_kJ_per_mol": {"ωB97M-V": 52.9, "PBE0-D3(BJ)": 63.0, "r²SCAN-D4": 76.8, "ωB97M(2)": 53.7, "CCSD(T)": 57.5, "ωB97M-V in PySCF": 53.6}, "agreement": "They agree on its sign, and span 24 kJ/mol, or 45% of ωB97M-V's.", "the_same_in_plane_waves": {"rev-vdW-DF2": 48.8, "r²SCAN+rVV10": 77.5, "optB88-vdW": 51.0, "RPBE": 40.1}, "PBE0-D3(BJ)_entropy_at_298_K_and_1_bar_J_per_mol_K": 102}, "saddle": {"notes": "It's the lowest of 16 tries with the learned potential, refined in PBE0-D3(BJ). It was followed downhill to both sides in PBE0-D3(BJ).", "over_the_molecule": {"enthalpy_at_298_K_kJ_per_mol": {"ωB97M-V": 339.1, "PBE0-D3(BJ)": 319.8, "r²SCAN-D4": 313.6, "ωB97M(2)": 345.9, "CCSD(T)": 331.6, "ωB97M-V in PySCF": 338.7}, "agreement": "They agree on its sign, and span 32 kJ/mol, or 10% of ωB97M-V's.", "the_same_in_plane_waves": {"rev-vdW-DF2": 294.8, "r²SCAN+rVV10": 313.3, "optB88-vdW": 300.5, "RPBE": 296.2}, "PBE0-D3(BJ)_entropy_at_298_K_and_1_bar_J_per_mol_K": 0}, "in_PBE0-D3(BJ)": {"imaginary_wavenumber_cm⁻¹": 1459, "breaking": [{"bond": "Al–C", "length_Å": 2.177, "PBE0_order": 0.71}, {"bond": "Al–H", "length_Å": 1.57, "PBE0_order": 0.76}], "forming": [{"bond": "C–H", "length_Å": 1.728, "PBE0_order": 0.2}], "atoms_Å": "Al 0.000 0.000 0.000; C -1.757 -0.601 -1.136; H -1.946 -1.571 -0.661; H -1.860 -0.709 -2.216; H -2.466 0.158 -0.783; Cl -0.804 -0.096 1.937; H -0.143 -0.150 -1.556"}}, "forward_rate_at_300_°C": {"log10_per_s_in_100_Pa_of_N2": {"ωB97M-V": -17.8, "PBE0-D3(BJ)": -16.1, "r²SCAN-D4": -15.5, "ωB97M(2)": -18.4, "CCSD(T)": -17.1}, "in_ωB97M-V": {"at_high_pressure": {"log10_per_s": -17.8, "Arrhenius_energy_kJ_per_mol": 344, "log10_of_the_prefactor_per_s": 13.5}, "log10_of_the_share_of_10_Pa_of_this_reactant_that_this_step_alone_would_split_at_equilibrium": 0.0}}}, {"reaction": "AlH(CH3)Cl → AlH(CH3) + Cl", "how": "a ligand leaves the metal", "products_less_the_molecule": {"enthalpy_at_298_K_kJ_per_mol": {"ωB97M-V": 516.7, "PBE0-D3(BJ)": 495.5, "r²SCAN-D4": 500.3, "ωB97M(2)": 508.8, "CCSD(T)": 503.9, "ωB97M-V in PySCF": 516.7}, "agreement": "They agree on its sign, and span 21 kJ/mol, or 4% of ωB97M-V's.", "the_same_in_plane_waves": {"rev-vdW-DF2": 491.3, "r²SCAN+rVV10": 500.8, "optB88-vdW": 488.8, "RPBE": 470.2}, "spin–orbit_shift_within_those_kJ_per_mol (only degenerate radicals' and atoms' first-order lowering)": -3.7, "PBE0-D3(BJ)_entropy_at_298_K_and_1_bar_J_per_mol_K": 123}, "ceiling_on_the_forward_rate_at_300_°C": {"log10_per_s_in_100_Pa_of_N2": {"ωB97M-V": -30.6, "PBE0-D3(BJ)": -28.7, "r²SCAN-D4": -29.1, "ωB97M(2)": -29.9, "CCSD(T)": -29.5}, "in_ωB97M-V": {"at_high_pressure": {"log10_per_s": -30.6, "Arrhenius_energy_kJ_per_mol": 517, "log10_of_the_prefactor_per_s": 16.5}, "log10_of_the_share_of_10_Pa_of_this_reactant_that_this_step_alone_would_split_at_equilibrium": -18.3}}}], "these_channels_together": {"conditions": "10 Pa of the vapour in 100 Pa of N2. In ωB97M-V at 300 °C the fastest is AlH(CH3)Cl → Al(CH3) + HCl, which has the rate of its saddle. It's for single molecules, with no oligomer counted.", "fastest_of_them_at_300_°C": {"ωB97M-V": "AlH(CH3)Cl → Al(CH3) + HCl", "PBE0-D3(BJ)": "AlH(CH3)Cl → Al(CH3) + HCl", "r²SCAN-D4": "AlH(CH3)Cl → AlHCl + CH3", "ωB97M(2)": "AlH(CH3)Cl → Al(CH3) + HCl", "CCSD(T)": "AlH(CH3)Cl → Al(CH3) + HCl"}, "log10_of_the_forward_rate_per_s": {"100 °C": {"ωB97M-V": -28.8, "PBE0-D3(BJ)": -26.1, "r²SCAN-D4": -26.2, "ωB97M(2)": -29.6, "CCSD(T)": -28.9}, "200 °C": {"ωB97M-V": -19.9, "PBE0-D3(BJ)": -17.8, "r²SCAN-D4": -17.7, "ωB97M(2)": -20.5, "CCSD(T)": -19.9}, "300 °C": {"ωB97M-V": -14.1, "PBE0-D3(BJ)": -12.3, "r²SCAN-D4": -12.1, "ωB97M(2)": -14.4, "CCSD(T)": -13.9}, "400 °C": {"ωB97M-V": -9.9, "PBE0-D3(BJ)": -8.4, "r²SCAN-D4": -8.1, "ωB97M(2)": -10.1, "CCSD(T)": -9.7}}, "spread_across_methods_in_powers_of_ten": {"100 °C": 3.5, "200 °C": 2.8, "300 °C": 2.3, "400 °C": 2.0}, "°C_at_which_the_forward_rate_reaches_0.01_per_s": {"ωB97M-V": 730, "PBE0-D3(BJ)": 670, "r²SCAN-D4": 660, "ωB97M(2)": 735, "CCSD(T)": 720}, "°C_at_which_AlH(CH3)Cl → Al(CH3) + HCl_alone_would_split_1%_of_10_Pa_of_its_reactant_at_equilibrium": {"ωB97M-V": 715, "PBE0-D3(BJ)": 735, "r²SCAN-D4": "over 800", "ωB97M(2)": 720, "CCSD(T)": 715}}, "species": [{"species": "AlH(CH3)Cl", "spin_in_ωB97M-V": "singlet", "in_PBE0-D3(BJ)": {"ligands": [{"ligand": "CH3", "count": 1, "distances_Å": {"Al–C": [1.936]}, "summed_bond_order": 0.84, "intrinsic_charge_e": -0.37}, {"ligand": "Cl", "count": 1, "distances_Å": {"Al–Cl": [2.105]}, "summed_bond_order": 0.96, "intrinsic_charge_e": -0.39}, {"ligand": "H", "count": 1, "distances_Å": {"Al–H": [1.577]}, "summed_bond_order": 0.89, "intrinsic_charge_e": -0.24}], "centre's_charge_e": {"intrinsic": 0.99, "Bader": 2.29}, "dipole_moment_D": 1.88, "highest_filled_level_eV": -8.23, "orbital_gap_eV": 7.02, "zero_point_energy_kJ_per_mol": 114.1, "entropy_at_298_K_J_per_mol_K": 312, "atoms_Å": "Al 0.000 0.000 0.000; C -1.622 -0.489 -0.938; H -1.969 -1.477 -0.624; H -1.486 -0.503 -2.021; H -2.427 0.213 -0.703; Cl -0.066 0.114 2.101; H 1.389 0.331 -0.669"}}, {"species": "Al(CH3)Cl", "spin_in_ωB97M-V": "doublet", "in_PBE0-D3(BJ)": {"ligands": [{"ligand": "CH3", "count": 1, "distances_Å": {"Al–C": [1.962]}, "summed_bond_order": 0.88, "intrinsic_charge_e": -0.34}, {"ligand": "Cl", "count": 1, "distances_Å": {"Al–Cl": [2.122]}, "summed_bond_order": 0.99, "intrinsic_charge_e": -0.39}], "centre's_charge_e": {"intrinsic": 0.73, "Bader": 1.53}, "atoms_Å": "Al 0.000 0.000 0.000; C -0.982 -0.572 1.599; H -0.398 -0.479 2.515; H -1.286 -1.615 1.474; H -1.889 0.033 1.691; Cl -1.047 -0.148 -1.840"}}, {"species": "H", "spin_in_ωB97M-V": "doublet"}, {"species": "AlHCl", "spin_in_ωB97M-V": "doublet", "in_PBE0-D3(BJ)": {"ligands": [{"ligand": "Cl", "count": 1, "distances_Å": {"Al–Cl": [2.112]}, "summed_bond_order": 1.01, "intrinsic_charge_e": -0.38}, {"ligand": "H", "count": 1, "distances_Å": {"Al–H": [1.602]}, "summed_bond_order": 0.91, "intrinsic_charge_e": -0.21}], "centre's_charge_e": {"intrinsic": 0.58, "Bader": 1.51}, "atoms_Å": "Al 0.000 0.000 0.000; Cl -0.151 0.154 2.101; H 1.421 0.396 -0.623"}}, {"species": "CH3", "spin_in_ωB97M-V": "doublet", "in_PBE0-D3(BJ)": {"bond_lengths_Å": {"C–H": [1.08]}, "atoms_Å": "C 0.000 0.000 0.000; H 0.208 0.568 0.894; H -0.318 -1.029 0.076; H 0.110 0.460 -0.970"}}, {"species": "AlH(CH3)", "spin_in_ωB97M-V": "doublet", "in_PBE0-D3(BJ)": {"ligands": [{"ligand": "CH3", "count": 1, "distances_Å": {"Al–C": [1.964]}, "summed_bond_order": 0.89, "intrinsic_charge_e": -0.37}, {"ligand": "H", "count": 1, "distances_Å": {"Al–H": [1.608]}, "summed_bond_order": 0.92, "intrinsic_charge_e": -0.23}], "centre's_charge_e": {"intrinsic": 0.59, "Bader": 1.47}, "atoms_Å": "Al 0.000 0.000 0.000; C 0.299 -1.139 1.571; H 1.376 -1.280 1.717; H -0.171 -2.120 1.511; H -0.079 -0.630 2.465; H 0.662 1.466 0.005"}}, {"species": "Cl", "spin_in_ωB97M-V": "doublet"}, {"species": "Al(CH3)", "spin_in_ωB97M-V": "singlet", "in_PBE0-D3(BJ)": {"ligands": [{"ligand": "CH3", "count": 1, "distances_Å": {"Al–C": [1.987]}, "summed_bond_order": 0.87, "intrinsic_charge_e": -0.43}], "centre's_charge_e": {"intrinsic": 0.43, "Bader": 0.8}, "atoms_Å": "Al 0.000 0.000 0.000; C 0.230 0.130 -1.970; H 0.408 -0.853 -2.424; H -0.657 0.555 -2.455; H 1.081 0.768 -2.239"}}, {"species": "HCl", "spin_in_ωB97M-V": "singlet", "in_PBE0-D3(BJ)": {"bond_lengths_Å": {"Cl–H": [1.28]}, "atoms_Å": "Cl 0.000 0.000 0.000; H -1.251 0.157 -0.211"}}, {"species": "AlCl", "spin_in_ωB97M-V": "singlet", "in_PBE0-D3(BJ)": {"ligands": [{"ligand": "Cl", "count": 1, "distances_Å": {"Al–Cl": [2.147]}, "summed_bond_order": 1.04, "intrinsic_charge_e": -0.4}], "centre's_charge_e": {"intrinsic": 0.4, "Bader": 0.85}, "atoms_Å": "Al 0.000 0.000 0.000; Cl 1.008 1.030 1.591"}}, {"species": "CH4", "spin_in_ωB97M-V": "singlet", "in_PBE0-D3(BJ)": {"bond_lengths_Å": {"C–H": [1.09]}, "atoms_Å": "C 0.000 0.000 0.000; H 0.445 -0.873 -0.475; H -1.022 0.125 -0.354; H -0.004 -0.137 1.080; H 0.582 0.885 -0.251"}}, {"species": "Al(CH2)Cl", "spin_in_ωB97M-V": "singlet", "in_PBE0-D3(BJ)": {"ligands": [{"ligand": "CH2", "count": 1, "distances_Å": {"Al–C": [1.808]}, "summed_bond_order": 1.72, "intrinsic_charge_e": -0.56}, {"ligand": "Cl", "count": 1, "distances_Å": {"Al–Cl": [2.078]}, "summed_bond_order": 1.02, "intrinsic_charge_e": -0.33}], "centre's_charge_e": {"intrinsic": 0.89, "Bader": 1.94}, "atoms_Å": "Al 0.000 0.000 0.000; C 1.790 -0.229 -0.120; H 2.119 -1.059 -0.746; H 2.336 -0.180 0.822; Cl -1.819 0.964 -0.286"}}, {"species": "H2", "spin_in_ωB97M-V": "singlet", "in_PBE0-D3(BJ)": {"bond_lengths_Å": {"H–H": [0.74]}, "atoms_Å": "H 0.000 0.000 0.000; H -0.017 0.678 -0.309"}}], "relaxed_again_in_plane_waves": {"method": "From the same search, relaxed in rev-vdW-DF2 with the spin held, and with vibrations by finite differences. Its entropy is harmonic, at 1 bar, with softer modes raised to 50 cm⁻¹.", "species": [{"species": "AlH(CH3)Cl", "in_rev-vdW-DF2": {"spin": "singlet", "entropy_at_298_K_J_per_mol_K": 312, "wavenumbers_cm⁻¹_(imaginary_as_negative)": "10 163 369 474 581 651 657 738 1191 1401 1401 1903 2939 3006 3027"}}]}, "notes_on_the_results": {"doubts": ["Our DFT code warned of the saddle of AlH(CH3)Cl → AlCl + CH4 in ωB97M-V (changed spin), so that method's value is less sure.", "Our DFT code warned of the saddle of AlH(CH3)Cl → AlCl + CH4 in ωB97M(2) (changed spin), so that method's value is less sure.", "Our DFT code warned of the saddle of AlH(CH3)Cl → AlCl + CH4 in r²SCAN-D4 (changed spin, unstable start), so that method's value is less sure."]}, "run_times": ["search over shapes, conformers and spins, with the learned potential OrbMol-v2, 11 runs (2 to 7 atoms): 6 to 35 s each on 4 vCPUs (AMD EPYC, Intel Xeon).", "rev-vdW-DF2 relaxations and vibrations in plane waves, in our DFT code (7 atoms): 675 s on 8 vCPUs (AMD EPYC).", "single points in four functionals in plane waves, in our DFT code, 17 runs (1 to 7 atoms): 42 to 316 s each on 8 vCPUs (AMD EPYC).", "PBE0-D3(BJ) relaxations and vibrations, in our DFT code, 13 runs (1 to 7 atoms): 3 to 58 s each on 4 vCPUs (AMD EPYC).", "single points in four functionals, with PBE0's charges and bond orders, in our DFT code, 16 runs (1 to 7 atoms): 4 to 60 s each on 4 vCPUs (AMD EPYC).", "survey of the ways to fall apart, with the learned potential OrbMol-v2 (7 atoms): 32 s on 4 vCPUs (AMD EPYC).", "CCSD(T) in a triple-zeta basis, and MP2 in a quadruple-zeta one, in our DFT code, 5 runs (6 to 7 atoms): 9 to 17 s each on 8 vCPUs (AMD EPYC).", "CCSD(T) in a triple-zeta basis, and MP2 in a quadruple-zeta one, in our DFT code, 11 runs (1 to 6 atoms): 2 to 10 s each on 4 vCPUs (AMD EPYC).", "search for a saddle point, with the learned potential OrbMol-v2, 4 runs (7 atoms): 60 to 80 s each on 4 vCPUs (AMD EPYC, Intel Xeon).", "PBE0-D3(BJ) saddle search and vibrations, in our DFT code, 3 runs (7 atoms): 73 to 125 s each on 4 vCPUs (AMD EPYC)."]}